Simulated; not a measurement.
{"material": "amorphous Sc₀.₆Ti₀.₄O₁.₇ on Ge", "family": "amorphous insulators on silicon, germanium and other cubic channels", "design": {"channel": "Ge", "host": "Sc", "guest": "Ti", "share": 0.4, "nitrogen": 0}, "what": "band alignment of amorphous Sc₀.₆Ti₀.₄O₁.₇ and Ge(001), as the mean of 10 stacks", "method": "A stack is periodic, with two abrupt interfaces on Ge(001), and has no native oxide, interlayer, hydrogen or fixed charge. The insulator has just enough extra anions to take the electrons of the faces' cut bonds. The insulator was melted and quenched between the faces by the learned potential PET-MAD, with every mass set to 25 u, under restraints that keep the channel whole, its back bonds free of anions, the anions apart and the film unpolarised. Then r²SCAN relaxed it for up to about eight steps at one k-point, with the channel's inner planes held, and lined up the two sides by the potentials at their atoms. The insulator's edges are medians over 6 cells of the glass alone, which PET-MAD quenched and r²SCAN relaxed. They are from PBE0 with 1/ε∞ of exact exchange, in one snapshot of PET-MAD's zero-point and 300 K vibrations. The channel's edges are HSE06's at r²SCAN's lattice, with the valence edge raised as spin–orbit coupling raises r²SCAN's. The code is our DFT code, but for the channel's lattice and spin–orbit shift and the glass's ε∞, which are VASP's. The optical permittivity is from r²SCAN in VASP.", "check_against_measurements": {"summary": "This method failed its check, against internal photoemission from one group on 12 channels and photoemission from seven groups on silicon. Between channels, a change in the insulator's conduction edge over the channel's valence edge was 0.68 eV off (root mean square), where 0.5 was allowed and predicting no change gives 0.70. A change of insulator was 0.69 eV off for electrons, against 0.64, and 0.87 for holes, against 0.92. Without silica, both were about twice as far off as predicting no change. Against internal photoemission, the conduction edges of insulators other than silica lay 0.5 eV too low on silicon, on average, and 0.5 eV too high on germanium. Barriers for holes were 0.7 eV too high on average, and Al₂O₃'s and HfO₂'s on silicon 0.9 to 2.3 eV too high. Nine of the alloy channels weren't compared, SiGe among them. The channel's gap, which the barrier for electrons subtracts, is unchecked, as are the density, the permittivity and the bonds.", "properties": {}}, "caveats": ["The potential feels no long-range field, and it sets where the ions near the interface end up, and so the interface's dipole. Melting eight pairs again in r²SCAN moved their mean barriers by up to 0.7 eV, and the standard errors leave that out.", "A stack has a gap if r²SCAN gives it over 0.3 eV at its one k-point. The others are averaged in, and the mean is unsound if they are the majority.", "By our own rule, a cell is partly crystallised if its cations' strongest Bragg peak is over half a perfect crystal's. Glassy ones have 0.15 to 0.4 of it, and some lie between.", "The hybrid's gaps of these glasses can miss those of real films by about 2 eV either way. Silica's is 9.9 eV against a measured 8.9 (Afanas'ev and Stesmans, 2000)."], "percent_of_stacks_with_a_gap": 90.0, "channel_gap_ev": 0.618, "values": {"electron_barrier_ev": 1.758, "hole_barrier_ev": 2.856, "insulator_gap_ev": 5.232, "density_g_cm3": 3.516, "optical_permittivity": 4.293}, "standard_errors_of_sampling": {"electron_barrier_ev": 0.103, "hole_barrier_ev": 0.1, "insulator_gap_ev": 0.055, "density_g_cm3": 0.031, "optical_permittivity": 0.073}, "standard_deviation_between_stacks_ev": 0.304, "with_the_glass_edges_from": {"r2scan": {"electron_barrier_ev": 0.996, "hole_barrier_ev": 2.069}, "hse06": {"electron_barrier_ev": 1.578, "hole_barrier_ev": 2.707}, "dielectric_dependent_pbe0_at_rest": {"electron_barrier_ev": 1.885, "hole_barrier_ev": 3.017}}, "partly_crystallised_but_counted_with_the_rest": {"stacks": "1 of 10", "cells_of_the_glass": "0 of 6"}, "definitions": "The barrier for holes is the channel's valence edge less the insulator's, and that for electrons is the insulator's conduction edge less the channel's. By our own rule, the glass's valence edge passes over one filled level for every 20 anions, which in oxides usually puts it 0.2 to 0.7 eV under the highest, and with nitrogen can put it further. Its conduction edge passes over up to as many empty levels that are spread over fewer than ten atoms.", "run_times": ["r²SCAN and HSE06 on the channel's crystal in our DFT code (8 atoms): 44 s on 16 vCPUs (Intel Xeon).", "melt, quench and vibrations of the glass with PET-MAD, 6 runs (108 atoms): 1,281 to 2,616 s each on 4 vCPUs (AMD EPYC, Intel Xeon).", "r²SCAN relaxation of the glass in our DFT code, 6 runs (108 atoms): 129 to 663 s each on 16 vCPUs (AMD EPYC, Intel Xeon).", "levels of the glass in our DFT code, once with HSE06 and twice with dielectric-dependent PBE0, 6 runs (108 atoms): 391 to 522 s each on 16 vCPUs (AMD EPYC, Intel Xeon).", "melt and quench of the insulator on the channel with PET-MAD, 10 runs (231 atoms): 575 to 1,794 s each on 16 vCPUs (AMD EPYC, Intel Xeon).", "r²SCAN relaxation of the stack in our DFT code, 10 runs (231 atoms): 480 to 847 s each on 16 vCPUs (Intel Xeon)."]}